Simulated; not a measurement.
{"formula": "HoB2", "space_group": "P6/mmm", "property": "relaxed structure and ground state", "method": {"name": "revPBE+D3", "program": "our DFT code", "in_general": "The crystal is relaxed with density functional theory in our DFT code, a plane-wave PAW code, using revPBE+D3, with spin. That is revPBE, a GGA functional, with the D3(BJ) correction for dispersion forces. DFT starts from a learned potential's guess (PET-MAD or PET-OMat) where that lies near the starting structure, and from the starting structure too where the guess goes far. A few collinear magnetic orders are tried wherever a moment survives, and the relaxation keeps the starting symmetry unless such an order lowers it. All this is at 0 K, for perfectly ordered crystals, without zero-point energy, spin–orbit coupling or a Hubbard U.", "caveats": ["Holding 4f in the core can leave false steps in formation energy against La and Lu, which keep it in the valence. We haven't measured them in revPBE+D3. A frozen 4f shell overstates the lanthanides' contraction. In our r²SCAN tests against measured cells, insulators' volumes were typically 2% too large with Pr or Nd and 1 to 2% too small with Dy to Tm, against 0.5% too large with Y, La or Lu.", "Our PAW files hold the 4f electrons of Ho in the core, as those of a trivalent ion, so its 4f moments and levels are left out unless a method treats that shell by name."]}, "notes": ["Ho is calculated as trivalent, with its 4f electrons held in the core, so their moment and levels are left out. Its PAW file is pslibrary's, regenerated by Quantum ESPRESSO 7.5's atomic code with an added f projector that was set by agreement with VASP.", "Holding 4f in the core can leave false steps in formation energy against La and Lu, which keep it in the valence. We haven't measured them in revPBE+D3. A frozen 4f shell overstates the lanthanides' contraction. In our r²SCAN tests against measured cells, insulators' volumes were typically 2% too large with Pr or Nd and 1 to 2% too small with Dy to Tm, against 0.5% too large with Y, La or Lu."], "values": {"volume_Å3_per_atom": 11.53, "density_g_per_cm3": 8.95, "formation_energy_eV_per_atom": -0.69, "band_gap_eV": 0.0, "magnetic_order_without_4f_moments": "none"}, "structure": {"cell": {"a": 3.243, "c": 3.799}, "sites": [["Ho", "1a", 0, 0, 0], ["B", "2d", "1/3", "2/3", 0.5]], "relaxed_in": "revPBE+D3", "starting_structure": "a measured one from the Crystallography Open Database", "before_relaxation": {"space_group": "P6/mmm", "cell": {"a": 3.281, "c": 3.813}, "sites": [["Ho", "1a", 0, 0, 0], ["B", "2d", "1/3", "2/3", 0.5]]}}, "measured": ["Measured at an unlisted temperature: a = 3.281 Å and c = 3.813 Å (Institute of Physics, Conference Series 37, 255, 1978; COD 1510717). The relaxed volume is 2.7% smaller."], "notes_on_the_results": {"notes": ["Relaxed HoB₂: space group P6/mmm, 3 atoms in the primitive cell, 11.53 Å³ per atom, 8.95 g/cm³", "Neighbours: Ho has 12 B at 2.67 Å and 6 Ho at 3.24 Å. B has 3 B at 1.87 Å and 6 Ho at 2.67 Å.", "Formation energy: −0.690 eV per atom, from hcp Ho (space group P6_3/mmc) and α-rhombohedral B (space group R-3m).", "Magnetism: no moments. No lower state came from starting with parallel spins. Ho's 4f moment is left out, since its 4f electrons are held in the core.", "Band gap (revPBE+D3): none, so it is a metal. The density of states at the Fermi level, averaged over about 0.1 eV, is 0.32 per eV per atom."]}, "run_times": {"this_calculation": ["Our DFT code, revPBE+D3 single point, 4 runs (3 atoms): from 1 s (294 k-points, spin-polarised) to 2 s (1,089 k-points, spin-polarised, light settings) on 4 vCPUs (AMD EPYC), summing to 5 s.", "Our DFT code, revPBE+D3 relaxation, 2 runs (3 atoms): 3 s (1,440 k-points, 6 steps) and 8 s (7,200 k-points, 5 steps) on 4 vCPUs (AMD EPYC).", "Our DFT code, revPBE+D3 single point with band energies (3 atoms, 1,584 k-points, bands at 414 k-points): 2 s on 4 vCPUs (AMD EPYC).", "s-dftd3, D3 dispersion energies at several volumes (3 atoms): 1 s on 4 vCPUs (Intel Xeon).", "Together these used 76 vCPU-seconds."]}}